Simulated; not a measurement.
{"title": "A matched pair for the selective deposition of Ru: Ru(chd)(CO)₃, with BuSH as the inhibitor, on Ru(0001) and on SiOCH", "precursor": "Ru(chd)(CO)₃ [tricarbonyl(1,3-cyclohexadiene)ruthenium]", "inhibitor": "BuSH [butanethiol]", "co-reactant": "H₂ [hydrogen]", "series": ["Selective deposition: each precursor, after BuSH [butanethiol], on two surfaces. The first is bare Ru(0001), and the second is methylated amorphous SiO₂ (a model of SiOCH), with 2.8 Si–CH₃ and 1.4 OH per nm²", "Selective deposition: Ru(chd)(CO)₃ [tricarbonyl(1,3-cyclohexadiene)ruthenium], after each inhibitor, on two surfaces. The first is bare Ru(0001), and the second is methylated amorphous SiO₂ (a model of SiOCH), with 2.8 Si–CH₃ and 1.4 OH per nm²"], "method": "Plane-wave PAW DFT, on periodic slabs. Learned potentials quenched any glass and proposed the poses and paths, and r²SCAN+rVV10 refined the lowest, so it gives the structures, bond lengths and charges. The other functionals' energies are single points on those structures, with hybrids only where the slab has a gap. A lower pose or path may exist, and only a few sorts of first reaction were searched. On a layer those were up to three sorts at what is left of the surface, and one attack on the inhibitor.", "known_errors": "Such calculations failed our test of whether they predict a measured selectivity. A kinetic rule, which we fixed beforehand, turned their energies into a call of growth on one surface, on the other, or with no selectivity. It was right for 22 of 50 published cases (44%), where always saying “no selectivity” is right for 25. Of the 25 selective cases it got 6 and had 3 backwards, and it called 9 of the other 25 selective. Where all the functionals agreed it was right for 19 of 38. On 24 further cases it got 11, as does that same guess. This tests the slabs, the energies and that rule together, and says nothing of any one energy's accuracy. The simpler comparisons of rates that are given here weren't tested themselves, and neither they nor the methods' agreement should be read as a forecast of whether or where a film grows. Each surface is one small, ideal patch, which is taken to stay as it is. A rate is that of the most reactive site that was found, however scarce, so a face with few such sites can seem as reactive as one with many. Steps, grain boundaries, dirt, later reactions, the precursor's decomposition in the gas and the growth of nuclei are left out, so a ratio of first steps' rates isn't a film's selectivity. This method's transition states missed our check against measurements: r²SCAN+rVV10 put 18 of 19, mostly of small molecules on silicon and metals, lower against the gas than experiments do, and was off by 0.38 eV on average (76% of their mean size, or 3.7 decades in a rate at 250 °C), and rev-vdW-DF2 by 0.30 eV (59%). A second check judged r²SCAN+rVV10's mean errors by pass marks that we fixed beforehand. Its measurements are mostly of small molecules, and its desorptions mostly of weakly bound ones, near 200 K. The 55 free-energy barriers to desorption from metals were 22% off, mostly too high, which passes, but is no better than guessing one value for all (rev-vdW-DF2 was 30% off, mostly too low, and misses). Without Au and Ag r²SCAN+rVV10's error is 32%, which would miss. The 31 on bare oxides and graphite were 18% off, which passes (rev-vdW-DF2 was 29% off, and misses). The 20 prefactors of desorption were 1.5 decades off, mostly too high, which only just passes, but is no better than guessing one value for all. The 16 free-energy barriers to a first reaction on metals were 26% off, mostly too low, which misses (rev-vdW-DF2 was 26% off, mostly too low, and misses). The 14 free-energy barriers to a layer's decomposition on metals were 51% off, mostly too high, which misses, and is no better than guessing one value for all (rev-vdW-DF2 was 50% off, and misses). The worst was four times too high, in a perfect layer that left its fragments no free site, and 3 more layers gave no value. The 10 chances that a precursor reacts at a collision were 4.2 decades off, too high in 8, which misses, and is no better than guessing one value for all (rev-vdW-DF2 was 4.0 decades off, too high in 8, and misses). About half of those references are our estimates from the dose that saturates a face, whereas the calculation is for its best site. The 12 chances that H₂ or CH₄ reacts at a collision with a metal were 1.6 decades off, too high in 12, which passes (rev-vdW-DF2 was 1.0 decades off, too high in 10, and passes). The 43 full layers' densities were 27% off, which misses. On metals the outcome was right for 42 of 43 molecules that react on heating, and 18 of 27 that leave whole, which misses. Another 5 of its slowest cases hadn't ended. No rate was checked for a precursor of Mo, Ru or Hf, on a native oxide, or for any precursor on a layer. The SiOCH slab may not be in its lowest form. ", "definitions": "Energies are electronic ones, in eV, with no zero-point term. A binding energy, a top and a reaction energy count from the surface and the molecule apart, and are negative where they lie lower. A reaction's top is its highest saddle, or what stands in for one, and its products may lie higher still. Its barrier is that top above the whole molecule's bound state, as it's given. No barrier was searched between that state and the gas or a path's start, so the desorption barrier is taken as the binding's size. A reaction's values are those of the site where its path was followed, and its product may lie lower at another. A table of the fastest reaction's rates takes each method's own fastest at each temperature. But on a layer each reaction's way in from the gas was followed too, and gives the top where it's the harder step. A layer's loss counts from the intact layer, with any co-reactant apart. It's that of one of the better-held molecules, so a weaker one may go sooner, and the last ones later. A method that has no value for it is given r²SCAN+rVV10's in the fates. Those and the uptakes are a freshly dosed layer's, before any co-reactant. A star marks what is bound to the surface, and ·H a molecule or ligand that has taken up a hydrogen.", "rates": {"about": "Rates are by transition-state theory, from each named method's energies on r²SCAN+rVV10's structures, with a value for each temperature. The spread is the range of the methods' logarithms. rev-vdW-DF2 and optB88-vdW are close kin, so their agreement shows little. Gases are ideal, with their translation, rigid rotation, symmetry number and spin. Calculated vibrations are r²SCAN+rVV10's harmonic ones, of the whole molecule and of the surface's light atoms that it engages. A small imaginary one counts as real, and any under 50 cm⁻¹ is raised to that. Estimated vibrations come from a rule of ours, which turns a gas's rigid motions into soft vibrations and is fitted to calculated ones, so their prefactors are only typical ones. On 919 calculated states, most of them outside that fit, it misses the free energy's thermal part by 12% on average (about 13-fold in a rate at 280 °C), and by far more with bulky ligands, so it's shifted to match a like calculated state where there is one. For a bulky precursor that is bonded or reacting on an insulator's layer, that shift instead comes from fits of ours to how tightly its structure is held, made on about 4,000 calculated states. With each face left out in turn, they miss those states' thermal part by 5% on average (about threefold in a rate at 250 °C). They're less sure in the most crowded states, and at a top that is no saddle. On a conductor's layer the same fits are used, and are less sure, since they were made on insulators. They're corrected there by half of their mean miss on the clean face, for that precursor or else for others. Every site is taken to cover 0.2 nm², to match the calculated one, to ignore its neighbours and to trap each molecule that strikes it while it's empty. Desorption follows from that by detailed balance. “At once” marks a constant over kT/h, about 10¹³ s⁻¹, where this theory fails and no spread is given. A reaction's rate is how fast an unreacted site is converted for good, if that were its only reaction. A product can fall back until its by-product leaves, or until a further step uses it up, which is assumed to take a second. Only the time that a site spends unreacted is counted, so a rate can exceed that step's. A layer's group that leaves as a molecule counts as lost only once it's in the gas. An H atom that splits off an arriving molecule on a metal is assumed not to return. The rate includes the wait for a molecule, so it can't exceed the collisions, and methods that all reach that limit may still differ on the barrier. Tunnelling, other conformers and a weakly bound molecule's free gliding are left out, so the spread isn't the whole error. These are single steps on an ideal face, and not rates of growth.", "celsius": [150, 250, 350], "pressures_Pa": {"precursor": 10, "inhibitor": 100, "co-reactant": 100}}, "surfaces": {"Ru(0001)": {"is": "bare Ru(0001)", "work_function_eV": {"r²SCAN+rVV10": 5.15}}, "SiOCH": {"is": "methylated amorphous SiO₂ (a model of SiOCH), with 2.8 Si–CH₃ and 1.4 OH per nm²", "note": "This is one patch of 1.5 nm² of one glass, whose sites differ from each other and from other patches'. It has strained small rings, and hollows about 5 Å deep. Its methyls are all on top, where a real low-k film also has them inside, and often pores.", "slab's_band_edges_from_the_vacuum_eV": {"r²SCAN+rVV10": {"highest_filled": -7.73, "lowest_empty": -1.43}, "HSE06-D3(BJ)": {"highest_filled": -8.57, "lowest_empty": -1.24}}}}, "precursor_on_the_clean_surfaces": {"Ru(0001)": {"cell": "1.01 nm², 64 atoms before the gas, 3×3 k-points and 540 eV", "whole_molecule": {"held_by": "9 bonds between its C and the face's Ru, 3 bonds between its O and the face's Ru and 3 bonds between its Ru and the face's Ru", "shortest_distances_Å": {"its C to the face's Ru": 2.13, "its O to the face's Ru": 2.13, "its Ru to the face's Ru": 2.76}, "its_most_stretched_bond": "C–O, by 9%", "bader_charge_of_the_bound_molecule_e": -1.49, "binding_energy_eV": {"r²SCAN+rVV10": -4.23, "rev-vdW-DF2": -3.58, "optB88-vdW": -3.28, "spread": "0.95 eV (22%)"}, "vibrations": "calculated", "desorption": {"log10_prefactor_per_second_at_250_C": 20.9, "log10_rate_constant_per_second": {"r²SCAN+rVV10": [-29.4, -19.8, -13.3], "rev-vdW-DF2": [-21.7, -13.5, -8.0], "optB88-vdW": [-18.2, -10.7, -5.6], "spread": [11.2, 9.1, 7.7]}}}, "fastest_reaction_by_r²SCAN+rVV10_at_250_C": {"equation": "Ru(chd)(CO)₃ → Ru(chd)(CO)₂* + CO*", "doubts": ["Some of these results are doubtful; see the notes after them."], "sort": "scission of its Ru–CO bond", "lengths_at_its_top_Å": {"Ru–C, parting": 2.95}, "bader_charge_of_the_gas's_atoms_at_its_end_e": -1.12, "reaction_energy_eV": {"r²SCAN+rVV10": -4.79, "rev-vdW-DF2": -4.15, "optB88-vdW": -3.99, "spread": "0.80 eV (17%)"}, "vibrations": "calculated", "log10_prefactor_per_second_at_250_C": 13.0, "notes_on_the_results": {"doubts": ["Its reaction energy is that of a lower form of the product, to which no way was calculated."]}}, "other_reactions": [{"equation": "Ru(chd)(CO)₃ → C₉H₇O₃Ru* + H*, by C–H scission", "doubts": ["Some of these results are doubtful; see the notes after them."], "r²SCAN+rVV10": {"reaction_energy_eV": -3.67}, "notes_on_the_results": {"doubts": ["Another proposed path, which might be lower, came to nothing in DFT."]}}]}, "SiOCH": {"cell": "1.45 nm², 109 atoms before the gas, 1×1 k-points and 540 eV", "whole_molecule": {"held_by": "1 hydrogen bond between its O and the face's H", "shortest_distances_Å": {"its O to the face's H": 2.04}, "bader_charge_of_the_bound_molecule_e": 0.01, "binding_energy_eV": {"r²SCAN+rVV10": -0.68, "rev-vdW-DF2": -0.6, "optB88-vdW": -0.85, "HSE06-D3(BJ)": -0.74, "ωB97M-V": -0.7, "spread": "0.25 eV (37%)"}, "vibrations": "calculated", "desorption": {"log10_prefactor_per_second_at_250_C": 18.3, "log10_rate_constant_per_second": {"r²SCAN+rVV10": [11.5, 12.8, "at once"], "rev-vdW-DF2": [12.5, "at once", "at once"], "optB88-vdW": [9.5, 11.2, 12.3], "HSE06-D3(BJ)": [10.8, 12.2, "at once"], "ωB97M-V": [11.3, 12.7, "at once"], "spread": [3.0, null, null]}}}, "fastest_reaction_by_r²SCAN+rVV10_at_250_C": {"equation": "Ru(chd)(CO)₃ → Ru(chd)(CO)₂* + CO", "sort": "loss of its CO to the gas", "lengths_at_its_top_Å": {"Ru–C, parting": 2.53, "Ru–O, forming": 2.67}, "reaction_energy_with_the_by_product_in_the_gas_eV": {"r²SCAN+rVV10": 1.0, "rev-vdW-DF2": 1.07, "optB88-vdW": 0.81, "HSE06-D3(BJ)": 0.91, "ωB97M-V": 0.68, "spread": "0.39 eV (39%)"}, "desorption_barrier_of_the_by_product_eV": {"r²SCAN+rVV10": 0.33, "rev-vdW-DF2": 0.33, "optB88-vdW": 0.4, "HSE06-D3(BJ)": 0.37, "ωB97M-V": 0.32, "spread": "0.08 eV (24%)"}, "vibrations": "calculated and estimated", "log10_prefactor_per_second_at_250_C": 12.9}, "other_reactions": [{"equation": "O–H* + Ru(chd)(CO)₃ → O–Ru(CO)₃(chd·H)*", "r²SCAN+rVV10": {"reaction_energy_eV": -0.48}, "notes_on_the_results": {"doubts": ["At 250 °C its product mostly falls back."]}}]}}, "inhibitor_on_the_clean_surfaces": {"Ru(0001)": {"cell": "1.01 nm², 64 atoms before the gas, 3×3 k-points and 510 eV", "whole_molecule": {"held_by": "2 bonds between its S and the face's Ru", "shortest_distances_Å": {"its S to the face's Ru": 2.3}, "bader_charge_of_the_bound_molecule_e": -0.01, "binding_energy_eV": {"r²SCAN+rVV10": -2.08, "rev-vdW-DF2": -1.77, "optB88-vdW": -1.71, "spread": "0.37 eV (18%)"}, "vibrations": "calculated", "desorption": {"log10_prefactor_per_second_at_250_C": 18.3, "log10_rate_constant_per_second": {"r²SCAN+rVV10": [-5.8, -1.2, 1.9], "rev-vdW-DF2": [-2.1, 1.8, 4.5], "optB88-vdW": [-1.4, 2.4, 4.9], "spread": [4.4, 3.6, 3.0]}}}, "fastest_reaction_by_r²SCAN+rVV10_at_250_C": {"equation": "BuSH → SBu* + H*, by S–H scission", "sort": "scission of its S–H bond", "lengths_at_its_top_Å": {"S–H, parting": 1.4}, "bader_charge_of_the_gas's_atoms_at_its_end_e": -0.54, "reaction_energy_eV": {"r²SCAN+rVV10": -3.55, "rev-vdW-DF2": -3.14, "optB88-vdW": -3.02, "spread": "0.53 eV (15%)"}, "vibrations": "calculated", "log10_prefactor_per_second_at_250_C": 12.3}, "other_reactions": [{"equation": "BuSH → C₄H₉S* + H*, by C–H scission", "doubts": ["Some of these results are doubtful; see the notes after them."], "r²SCAN+rVV10": {"reaction_energy_eV": -2.51}, "notes_on_the_results": {"doubts": ["Its reaction energy is that of a lower form of the product, to which no way was calculated."]}}]}, "SiOCH": {"cell": "1.45 nm², 109 atoms before the gas, 1×1 k-points and 540 eV", "whole_molecule": {"held_by": "1 hydrogen bond between its S and the face's H and 1 hydrogen bond between its H and the face's O", "shortest_distances_Å": {"its S to the face's H": 2.22, "its H to the face's O": 2.27}, "bader_charge_of_the_bound_molecule_e": 0.06, "binding_energy_eV": {"r²SCAN+rVV10": -0.76, "rev-vdW-DF2": -0.75, "optB88-vdW": -0.96, "HSE06-D3(BJ)": -0.87, "ωB97M-V": -0.77, "spread": "0.21 eV (28%)"}, "vibrations": "calculated", "desorption": {"log10_prefactor_per_second_at_250_C": 16.9, "log10_rate_constant_per_second": {"r²SCAN+rVV10": [9.3, 10.8, 11.7], "rev-vdW-DF2": [9.4, 10.8, 11.8], "optB88-vdW": [6.8, 8.8, 10.1], "HSE06-D3(BJ)": [7.9, 9.6, 10.8], "ωB97M-V": [9.1, 10.6, 11.6], "spread": [2.6, 2.0, 1.7]}}}, "fastest_reaction_by_r²SCAN+rVV10_at_250_C": {"equation": "OH* + BuSH → SBu* + H₂O", "sort": "condensation of its S–H with the face's O–H group", "lengths_at_its_top_Å": {"S–H, parting": 1.76, "Si–O, parting": 1.8, "H–O, forming": 1.11, "Si–S, forming": 2.4}, "reaction_energy_with_the_by_product_in_the_gas_eV": {"r²SCAN+rVV10": 0.29, "rev-vdW-DF2": 0.25, "optB88-vdW": 0.14, "HSE06-D3(BJ)": 0.13, "ωB97M-V": 0.24, "spread": "0.16 eV (55%)"}, "desorption_barrier_of_the_by_product_eV": {"r²SCAN+rVV10": 0.32, "rev-vdW-DF2": 0.26, "optB88-vdW": 0.31, "HSE06-D3(BJ)": 0.26, "ωB97M-V": 0.28, "spread": "0.06 eV (19%)"}, "vibrations": "calculated and estimated", "log10_prefactor_per_second_at_250_C": 11.5}, "other_reactions": [{"equation": "BuSH → SBu* + H*, by S–H scission, opening one of the face's Si–O bonds", "r²SCAN+rVV10": {"reaction_energy_eV": -0.4}, "notes_on_the_results": {"doubts": ["At 250 °C its product mostly falls back."]}}]}}, "inhibitor_layers": {"Ru(0001)": {"form": "a layer of C₄H₉S from BuSH, held by S–Ru bonds (BuSH → C₄H₉S* + ½ H₂)", "molecules_in_the_cell": 9, "molecules_per_nm2": 5.7, "height_Å": 7.7, "bonds_to_the_face": {"S–Ru": {"for_each_molecule": 2.8, "mean_Å": 2.37}}, "share_of_the_face_hidden_from_above": 0.99, "widest_opening_from_above_Å": 0.2, "widest_opening_with_one_missing_Å": 2.3, "energy_of_adding_the_first_eV": {"r²SCAN+rVV10": -2.93, "rev-vdW-DF2": -2.64, "optB88-vdW": -2.6, "spread": "0.33 eV (11%)"}, "loss_by_heat": {"equation": "C₄H₉S* → C₄H₉* + S*", "doubts": ["Some of these results are doubtful; see the notes after them."], "reaction_energy_eV": {"r²SCAN+rVV10": 0.16, "rev-vdW-DF2": 0.11, "optB88-vdW": 0.09, "spread": "0.07 eV (44%)"}, "vibrations": "calculated and estimated", "log10_rate_of_crossing_its_top_per_molecule_per_second": {"r²SCAN+rVV10": [4.7, 6.3, 7.4], "rev-vdW-DF2": [5.4, 6.8, 7.8], "optB88-vdW": [5.0, 6.5, 7.6], "spread": [0.7, 0.5, 0.4]}, "notes_on_the_results": {"doubts": ["By r²SCAN+rVV10 at 250 °C its product mostly falls back, so its rate of crossing is an upper limit on its decomposing by this path.", "In C₄H₉S* → C₄H₉* + S* nothing was followed to the gas. Its products were reached by no joined path, and may still lie far above their lowest places. So the molecule may decompose nearly as fast as it crosses that top.", "Its reaction energy is that of a lower form of the product, to which no way was calculated.", "The layer is crowded, in that its weakest molecule gains 1.0 eV less than a lone one in r²SCAN+rVV10. Any one molecule's loss can relieve that, so a fast loss may only thin the layer.", "Some states of C₄H₉S* → C₄H₈ + SH* were found at another of the layer's molecules than its first path, so the atoms that are listed for those may be a bystander's."]}}, "loss_by_H₂": {"equation": "C₄H₉S* + H₂ → BuSH + H*", "doubts": ["Some of these results are doubtful; see the notes after them."], "note": "In r²SCAN+rVV10 its top is crossed far faster than this, and the rate is set by the escape of what leaves.", "reaction_energy_with_the_by_product_adsorbed_eV": {"r²SCAN+rVV10": 0.46, "rev-vdW-DF2": 0.58, "optB88-vdW": 0.65, "spread": "0.19 eV (41%)"}, "reaction_energy_with_the_by_product_in_the_gas_eV": {"r²SCAN+rVV10": 1.57, "rev-vdW-DF2": 1.49, "optB88-vdW": 1.74, "spread": "0.25 eV (16%)"}, "vibrations": "calculated", "log10_rate_per_molecule_per_second": {"r²SCAN+rVV10": [-9.5, -5.2, -2.9], "rev-vdW-DF2": [-7.8, -4.5, -2.4], "optB88-vdW": [-10.8, -6.9, -4.3], "spread": [3.0, 2.4, 1.9]}, "notes_on_the_results": {"doubts": ["Another proposed path, which might be lower, came to nothing in DFT.", "A stretch of its way has no located saddle, and a higher one may lie there.", "Its saddle is very loose, or another motion's.", "This is of H₂'s binding. No bound state of the whole molecule was found.", "The layer is crowded, in that its weakest molecule gains 1.0 eV less than a lone one in r²SCAN+rVV10. Any one molecule's loss can relieve that, so a fast loss may only thin the layer."]}}}, "SiOCH": {"no_layer": "No layer was built, since by r²SCAN+rVV10 the whole molecule leaves within a second even at 100 °C, and no reaction that was found would leave a lasting product within an hour at 1 kPa and up to 400 °C."}}, "precursor_on_a_full_layer": {"Ru(0001)": {"note": "These take the layer as given, though r²SCAN+rVV10 doesn't show it to stay at 150 or 250 or 350 °C.", "whole_molecule": {"held_by": "no bond or hydrogen bond, going by distances", "shortest_distances_Å": {"its C to an inhibitor's H": 2.61}, "height_of_its_Ru_above_the_undisturbed_layer's_highest_heavy_atom_Å": 3.2, "bader_charge_of_the_bound_molecule_e": 0.0, "binding_energy_eV": {"r²SCAN+rVV10": -0.47, "rev-vdW-DF2": -0.39, "optB88-vdW": -0.61, "spread": "0.22 eV (47%)"}, "vibrations": "estimated", "desorption": {"log10_rate_constant_per_second": {"r²SCAN+rVV10": ["at once", "at once", "at once"], "rev-vdW-DF2": ["at once", "at once", "at once"], "optB88-vdW": [12.1, "at once", "at once"]}}}}}, "precursor_on_a_layer_with_one_molecule_missing": {"Ru(0001)": {"note": "These take the layer as given, though r²SCAN+rVV10 doesn't show it to stay at 150 or 250 or 350 °C.", "whole_molecule": {"held_by": "no bond or hydrogen bond, going by distances", "shortest_distances_Å": {"its H to an inhibitor's H": 2.27}, "height_of_its_Ru_above_the_undisturbed_layer's_highest_heavy_atom_Å": 1.7, "bader_charge_of_the_bound_molecule_e": -0.01, "binding_energy_eV": {"r²SCAN+rVV10": -0.49, "rev-vdW-DF2": -0.4, "optB88-vdW": -0.66, "spread": "0.26 eV (53%)"}, "vibrations": "estimated", "desorption": {"log10_rate_constant_per_second": {"r²SCAN+rVV10": ["at once", "at once", "at once"], "rev-vdW-DF2": ["at once", "at once", "at once"], "optB88-vdW": [11.6, 12.8, "at once"]}}}, "fastest_reaction_by_r²SCAN+rVV10_at_250_C": {"equation": "Ru(chd)(CO)₃ → C₉H₇O₃Ru* + H*, by C–H scission", "doubts": ["Some of these results are doubtful; see the notes after them."], "sort": "scission of one of its C–H bonds", "lengths_at_its_top_Å": {"C–H, parting": 1.81}, "reaction_energy_eV": {"r²SCAN+rVV10": 0.49, "rev-vdW-DF2": 0.75, "optB88-vdW": 0.34, "spread": "0.41 eV (84%)"}, "vibrations": "estimated", "log10_prefactor_per_second_at_250_C": 11.4, "notes_on_the_results": {"doubts": ["By r²SCAN+rVV10 at 250 °C its H could return within a second, so its rate holds only if that H is carried off.", "Its saddle wasn't followed down to the reactants and the products.", "Its product has a RuC₉H₇O₃ with no bond to the face or the layer. Whether that would stay wasn't calculated."]}}}}, "comparison": {"about": "These are calculated steps on ideal slabs, and no forecast of whether or where a film grows, even where the methods agree. A rule that we built on such steps called 22 of 50 published cases of selective deposition rightly (44%), where always saying “no selectivity” gets 25. What follows comes from the same states as the rates above. The precursor's uptake is how often an empty site gains it for at least a second. Where the bound molecule stays that long, every collision is assumed to count, less any that a calculated saddle before that state turns back. Otherwise it's the collisions times the chance of its likeliest reaction that leaves its central atom there. It has a range where a product can fall back or carry that atom off, or where the whole molecule, if it ignored its neighbours, would fill most sites but leaves within a second, as the further step that uses that state up takes a second or no time. Where r²SCAN+rVV10 has a by-product leave within that second, its calculated exit is the further step, and gives no range. By our own criterion the inhibitor stays where a lone molecule takes the layer's form within 100 s at 100 Pa, and then can't return to the gas within a second. A form that loses an H to a metal, or an acidic one to a bare metallic nitride's N or a metal's adsorbed O (whose hop to the metal is assumed), stays instead unless it's over 0.2 eV uphill in free energy, with that H adsorbed or gone as H₂ at 0.1 Pa, and always where we lack the H's energy. The layer is then taken to be complete, unless heat removes one of its molecules, or takes one over the top of a scission on a metal (other than a β hydrogen's), within a second, which may only thin it, and the precursor then has no rate. Nor has it where a form that wouldn't last crosses such a top, or loses one of two fragments other than H, sooner than it returns to the gas. Otherwise, where no form stays the surface is taken to be clean, though a few molecules may still break there, and where only another form does, whose layer wasn't calculated, the precursor has no rate. A layer is full by our own cut-off on what a further molecule gains, and a missing molecule's site is as it was before the inhibitor came. Further bonds, cross-links and reactions of a molecule's leftover ligands are left out, and only a few sorts of loss were searched. A form that has given off a by-product is assumed not to return, though on a hydroxylated oxide it might, by taking a neighbouring OH's proton.", "the_inhibitor's_fate": {"Ru(0001)": {"r²SCAN+rVV10": ["thins or decomposes", "thins or decomposes", "thins or decomposes"], "rev-vdW-DF2": ["thins or decomposes", "thins or decomposes", "thins or decomposes"], "optB88-vdW": ["thins or decomposes", "thins or decomposes", "thins or decomposes"]}, "SiOCH": {"r²SCAN+rVV10": ["reacts too slowly to stay", "reacts too slowly to stay", "reacts too slowly to stay"], "rev-vdW-DF2": ["reacts too slowly to stay", "reacts too slowly to stay", "reacts too slowly to stay"], "optB88-vdW": ["reacts too slowly to stay", "reacts too slowly to stay", "reacts too slowly to stay"], "HSE06-D3(BJ)": ["reacts too slowly to stay", "reacts too slowly to stay", "reacts too slowly to stay"], "ωB97M-V": ["reacts too slowly to stay", "reacts too slowly to stay", "reacts too slowly to stay"]}}, "log10_of_the_precursor's_uptake_on_Ru(0001)_over_that_on_SiOCH": {"without the inhibitor": {"r²SCAN+rVV10": ["14.6 to 15.6", "13.1 to 15.1", "12.0 to 13.5"], "rev-vdW-DF2": ["15.1 to 17.6", "13.5 to 15.3", "12.4 to 13.7"], "optB88-vdW": ["11.7 to 13.3", "10.7 to 12.6", "10.0 to 11.4"], "spread": [4.3, 2.8, 2.4]}}, "at_250_C": {"the inhibitor": "By r²SCAN+rVV10, on Ru(0001) the inhibitor thins or decomposes, and on SiOCH it reacts too slowly to stay. On Ru(0001) heat breaks up a better-held molecule of the layer in very roughly 10^-6 s (C₄H₉S* → C₄H₉* + S*, +0.2 eV), though its fragments may rejoin. What that leaves can differ from the calculated gap.", "without the inhibitor": "By r²SCAN+rVV10, on Ru(0001) the precursor binds by 4.2 eV and stays, and is assumed to be taken up at every collision, which is an upper limit, as any barrier on its way in is left out. On SiOCH the precursor is taken up by reacting (Ru(chd)(CO)₃ → Ru(chd)(CO)₂* + CO), at under 10^-10 s⁻¹, or at about 10^-9 s⁻¹ if the product of another path (O–H* + Ru(chd)(CO)₃ → O–Ru(CO)₃(chd·H)*), which can fall back, is used up at once. Its calculated uptake is at least tenfold faster on Ru(0001) by all 3 methods."}}}